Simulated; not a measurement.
{"series": "Crystals in P2_13 with 4 Bi, 4 Se and 4 X in the primitive cell: Hall coefficients", "what_changes": "the element X, and at times its site or the structure's type", "about": "These values are gathered from the members' own records, and the series may have further members that aren't given here. A pair of members is compared in the methods that have both. The methods disagree on it if two put it in opposite orders, each by more than any stated margin, and it's otherwise too close to tell if one is within that margin. Signs are counted likewise. A percentage is null where the mean size is within the margin. Agreement between methods doesn't show that they're right.", "quantities": [{"quantity": "the mean weak-field Hall coefficient at 295 K, for equal mean free paths, in 1e-10 m³/C", "methods_and_checks": ["Plane-wave PAW DFT, on perfect crystals at zero pressure, some of which may really be disordered, or stable only at another pressure or temperature. The main method is r²SCAN. Every method takes the main one's 0 K lattice. The transport is semiclassical, and the scattering isn't calculated: all states are assumed to have equal paths. The mean is a third of the Hall tensor's trace, and is negative for electrons. Our Hall coefficients missed their lab check, which was fixed beforehand for equal paths. In 15 nonmagnetic compounds at room temperature, two of them silicides and none an aluminide, the main method's differed from the measured ones by a median 59%, with one sign wrong, and 5 of 14 elements' signs were wrong too. For equal times the compounds' differed by 57%, with no sign wrong. With the phonons' own scattering they differed by 39%, with no sign wrong, in the 14 that gave a value. Most of the measurements are of films or were read off figures, and three doubtful ones were left out. Other studies of three of our worst misses, which we looked for only afterwards, differ from those used by up to tenfold and lie nearer to ours, so these figures may overstate our errors up to twofold."], "members": [{"member": "BiNiSe (P2_13)"}, {"member": "BiPdSe (P2_13)", "note": "In HSE06 the program warned of a possible lower state, with a gap or unpaired spins, though true metals can get that warning too. None was searched for. The mean Hall coefficient's sign depends on the scattering: r²SCAN's for equal paths is the opposite of that for equal times, and so may be wrong.", "r²SCAN": 8.0, "PBEsol": 6.79, "LAK": 8.93, "HSE06": 10.0, "r²SCAN with spin–orbit coupling": 5.92}, {"member": "BiPtSe (P2_13)", "note": "In HSE06 the program warned of a possible lower state, with a gap or unpaired spins, though true metals can get that warning too. None was searched for. The mean Hall coefficient's sign depends on the scattering: r²SCAN's for equal paths is the opposite of that for equal times, and so may be wrong. In r²SCAN its bands' parts of the mean Hall coefficient for equal paths nearly cancel, so unequal scattering could change even its sign.", "r²SCAN": 2.13, "PBEsol": 2.01, "LAK": 2.33, "HSE06": 2.95, "r²SCAN with spin–orbit coupling": 2.11}]}, {"quantity": "the mean weak-field Hall coefficient at 295 K, for equal relaxation times, in 1e-10 m³/C", "methods_and_checks": ["Plane-wave PAW DFT, on perfect crystals at zero pressure, some of which may really be disordered, or stable only at another pressure or temperature. The main method is r²SCAN. Every method takes the main one's 0 K lattice. The transport is semiclassical, and the scattering isn't calculated: all states are assumed to have equal times. The mean is a third of the Hall tensor's trace, and is negative for electrons. Our Hall coefficients missed their lab check, which was fixed beforehand for equal paths. In 15 nonmagnetic compounds at room temperature, two of them silicides and none an aluminide, the main method's differed from the measured ones by a median 59%, with one sign wrong, and 5 of 14 elements' signs were wrong too. For equal times the compounds' differed by 57%, with no sign wrong. With the phonons' own scattering they differed by 39%, with no sign wrong, in the 14 that gave a value. Most of the measurements are of films or were read off figures, and three doubtful ones were left out. Other studies of three of our worst misses, which we looked for only afterwards, differ from those used by up to tenfold and lie nearer to ours, so these figures may overstate our errors up to twofold."], "members": [{"member": "BiNiSe (P2_13)"}, {"member": "BiPdSe (P2_13)", "note": "In HSE06 the program warned of a possible lower state, with a gap or unpaired spins, though true metals can get that warning too. None was searched for. The mean Hall coefficient's sign depends on the scattering: r²SCAN's for equal paths is the opposite of that for equal times, and so may be wrong.", "r²SCAN": -6.13, "PBEsol": -4.19, "LAK": -7.86, "HSE06": -6.17, "r²SCAN with spin–orbit coupling": -7.18}, {"member": "BiPtSe (P2_13)", "note": "In HSE06 the program warned of a possible lower state, with a gap or unpaired spins, though true metals can get that warning too. None was searched for. The mean Hall coefficient's sign depends on the scattering: r²SCAN's for equal paths is the opposite of that for equal times, and so may be wrong. In r²SCAN its bands' parts of the mean Hall coefficient for equal paths nearly cancel, so unequal scattering could change even its sign.", "r²SCAN": -5.17, "PBEsol": -3.72, "LAK": -6.23, "HSE06": -5.49, "r²SCAN with spin–orbit coupling": -4.92}]}, {"quantity": "the transverse magnetoresistance at 295 K, in 10 T and for a path of 10 nm, in %", "methods_and_checks": ["Plane-wave PAW DFT, on perfect crystals at zero pressure, some of which may really be disordered, or stable only at another pressure or temperature. The main method is r²SCAN. Every method takes the main one's 0 K lattice. The transport is semiclassical, and the scattering isn't calculated: all states are assumed to have equal paths. It's a mean over three axes at right angles, and has no lab check."], "members": [{"member": "BiNiSe (P2_13)"}, {"member": "BiPdSe (P2_13)", "note": "In HSE06 the program warned of a possible lower state, with a gap or unpaired spins, though true metals can get that warning too. None was searched for.", "r²SCAN": 1.8, "PBEsol": 1.8, "LAK": 1.7, "HSE06": 1.8, "r²SCAN with spin–orbit coupling": 1.9}, {"member": "BiPtSe (P2_13)", "note": "In HSE06 the program warned of a possible lower state, with a gap or unpaired spins, though true metals can get that warning too. None was searched for.", "r²SCAN": 1.4, "PBEsol": 1.5, "LAK": 1.4, "HSE06": 1.4, "r²SCAN with spin–orbit coupling": 1.7}]}]}